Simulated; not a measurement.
{"formula": "La4MgRu", "space_group": "F-43m", "property": "relaxed structure and formation energy", "method": {"name": "r²SCAN", "program": "dft", "known_error": "On alloys and other crystals with few anions or none in our tests, it missed measured formation enthalpies by 0.05 eV per atom and volumes by 1.5% on average. Its competing phases and elements may have used one too. Put on one zero, their energies agreed within 0.13 meV per atom in nine of ten, but about one magnetic run in fifty ended in another state."}, "notes": ["A learned potential took the relaxation's first steps, and DFT finished it. No distortion of lower symmetry was looked for, except any that an order of spins or orbitals brings, so the crystal may be unstable against one.", "The hull is built from a list of measured and predicted phases of these elements, in the same method. Most of those were relaxed by a learned potential and then loosely by DFT, which in a few left the potential's cell as it was.", "In our tests the cohesive energies of 22 transition metals missed by 0.4 eV per atom on average, and a compound carries its elements' errors in proportion.", "The states at the Fermi level are averaged over about 0.1 eV.", "A label such as La1 counts that element's sites, in the structure's order.", "The formation energy is relative to double hcp La, hcp Mg and hcp Ru.", "Our list of phases has no other structure of this formula, so none was compared."], "structure": {"cell": {"a": 14.325}, "sites": [["La", "16e", 0.0939, 0.0939, 0.0939], ["La", "24f", 0.3095, 0, 0], ["La", "24g", 0.5634, 0.25, 0.25], ["Mg", "16e", 0.3275, 0.3275, 0.3275], ["Ru", "16e", 0.8858, 0.8858, 0.8858]], "relaxed_in": "r²SCAN", "before_relaxation": {"source": "a calculated one from the Materials Project", "space_group": "F-43m", "cell": {"a": 14.323}, "sites": [["La", "16e", 0.0937, 0.0937, 0.0937], ["La", "24f", 0.3094, 0, 0], ["La", "24g", 0.5634, 0.25, 0.25], ["Mg", "16e", 0.3276, 0.3276, 0.3276], ["Ru", "16e", 0.8863, 0.8863, 0.8863]]}}, "values": {"formation_energy_eV_per_atom": -0.236, "energy_above_hull_meV_per_atom": 0, "cohesive_energy_eV_per_atom": 4.19, "band_gap_eV": 0.0, "states_at_fermi_level_per_eV_per_atom": 0.93, "unenhanced_sommerfeld_coefficient_mJ_per_K2_per_mol_of_atoms": 2.18, "density_g_per_cm3": 6.16, "volume_Å3_per_atom": 30.62, "magnetic_order": "none", "dimensions_of_bonding": 3, "is_polar": false, "nearest_neighbours_Å": {"La–Ru": 2.85, "Mg–Mg": 3.14, "La–Mg": 3.5}, "neighbours": {"La1": "3 Ru at 3.01 Å, 9 La (3 at 3.63, 3 at 3.80 and 3 at 3.88 Å) and 3 Mg at 3.71 Å", "La2": "2 Mg at 3.50 Å, 10 La (2 at 3.63, 4 at 3.79 and 4 at 3.86 Å) and 2 Ru at 3.63 Å", "La3": "2 Ru at 2.85 Å (150° apart), 2 Mg at 3.73 Å and 10 La (4 at 3.78, 4 at 3.79 and 2 at 3.88 Å)", "Mg": "3 Mg at 3.14 Å and 9 La (3 at 3.50, 3 at 3.71 and 3 at 3.73 Å) [icosahedron]", "Ru": "9 La (3 at 2.85, 3 at 3.01 and 3 at 3.63 Å)"}, "lowest_mixture_of_other_formulas": [{"formula": "La4Ru", "space_group": "I4_1/amd", "share_of_atoms": 0.625, "formation_energy_eV_per_atom": -0.244, "structure_is_from": "Alexandria"}, {"formula": "LaMg2", "space_group": "Fd-3m", "share_of_atoms": 0.25, "formation_energy_eV_per_atom": -0.15, "structure_is_from": "the Materials Project"}, {"formula": "La2Ru", "space_group": "Pnma", "share_of_atoms": 0.125, "formation_energy_eV_per_atom": -0.319, "structure_is_from": "OQMD"}], "energy_above_that_mixture_meV_per_atom": -6}, "notes_on_the_results": {"notes": ["The relaxed crystal is itself among the listed phases, one from the Materials Project, and the Materials Project or the COD lists a sample in its space group.", "No lower state came from starting with parallel or opposed spins."]}, "run_times": {"relaxation_and_ground_state": ["r²SCAN single point, 2 runs (24 atoms): 41 s (4×4×4 k-mesh, light settings) and 74 s (16 k-points, spin-polarised) on 4 vCPUs (AMD EPYC).", "r²SCAN single point, 18 runs: from 24 s (24 atoms, 5×5×5 k-mesh) to 2.3 min (48 atoms, 32 k-points, spin-polarised, light settings) on 16 vCPUs (AMD EPYC), summing to 18 min.", "r²SCAN relaxation (24 atoms, 4×4×4 k-mesh, 5 steps): 35 s on 16 vCPUs (AMD EPYC).", "r²SCAN single point with band energies (24 atoms, 4×4×4 k-mesh, bands at 32 k-points): 49 s on 16 vCPUs (AMD EPYC).", "Together these used 5.2 vCPU-hours."]}}